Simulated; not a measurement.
{"subject": "A step of wet etching: the Ge–Si bond of Ge(SiH₃)₂(OH)–SiH₃, attacked in water by H₂O₂ with NH₃, as an oxidant, with 3 further water molecules", "context": "The cluster is a free molecule that stands for one site of SiGe, with no lattice to hold it. The etchant is met in the SC-1 clean. Clusters and etchants are crossed systematically, so this needn't be a workable etch, and one step's rate isn't a film's etch rate.", "cluster_smiles": "[OH][Ge:1]([SiH3])([SiH3])[SiH3:2]", "etchant_smiles": "[OH:3][OH:4].N", "numbered_atoms": "1 is the centre, 2 leaves it, and 3 or an atom like it attacks, and parts from 4. Protons on N, O, S and halogens are free to move, so the names are of the starting forms.", "total_charge": 0, "method": {"search": "A learned potential (OrbMol-v2), with a correction for the solvent that we fitted to DFT, searched at random for the complexes, intermediates and saddles, with protons passing directly or by way of the other molecules. It kept only paths on which the named etchant breaks the named bond, though a water may bind the centre too, and which leave the cluster's other bonds whole. So an attack by another of the molecules, on another bond or on a capping group may be faster. Most of that search ran on a quicker network that we taught to copy the potential, which then refined the lowest. All structures are closed shells, so no path by way of radicals, or of the solid's own electrons and holes, was searched.", "structures_and_vibrations": "B3LYP-D4 in PySCF, in a C-PCM continuum of water with SMD's radii (but at least 2 Å for metals), then converged the lowest candidates, followed each saddle downhill to both its ends by relaxations in short steps, and gave the vibrations, by differences of its forces. Its basis is def2-SVP on H to F, and def2-TZVP on heavier atoms without the main groups' f functions, with diffuse functions on N, chalcogens and halogens. Every structure, vibration and energy here is from DFT or beyond. ", "energies": "Final energies are single points by PySCF, in the def2-TZVPD basis with density fitting, in SMD's continuum of water at 25 °C, with SMD18's radii for Br and I and at least 2 Å for each metal. Elements past Kr have def2's scalar-relativistic core potentials, and there is no other relativity, no spin–orbit coupling and no counterpoise correction. The second continuum is C-PCM, with 1.2 times the van der Waals radii (1.32 Å for H, and at least 2.4 Å for metals) and no surface tensions. The values in a vacuum are on the same structures. There most ions with two or more negative charges don't bind their last electrons, which only the basis holds in. CCSD(T) is a composite estimate of its basis limit in a vacuum, with ωB97M-V's solvation energy added: Hartree–Fock in quadruple zeta, MP2's correlation extrapolated from triple and quadruple zeta (both by PySCF), and Psi4's DLPNO-CCSD(T) less its local MP2 in triple zeta, with its normal cut-offs, but for a tight one on pairs and looser ones on triples. The bases are jun-cc-pV(n+d)Z for H, B to F and Al to Cl, cc-pwCVnZ for the d block, and aug-cc-pwCVnZ less its highest diffuse shell for the heavier p block, with core potentials from Cu on. The d block's outer cores and the heavier p block's d shells are correlated, and other cores are frozen. On 14 small reactions of ours, the local approximation was 0.014 eV (0.6% of their mean size) from canonical CCSD(T) on average, and at most 0.04 eV (3%), and bound every complex a little too weakly.", "charges_and_bond_orders": "Charges, Wiberg's bond orders (both in intrinsic atomic orbitals) and frontier levels are ωB97M-V's in SMD. Atoms are numbered by their lines in that point's own structure, and angles are in degrees.", "free_energies": "A free energy adds to each method's energy the zero-point and thermal terms of a rigid rotor and harmonic oscillator, with Grimme's free-rotor entropy for soft modes, at 1 mol/L. Each state is the lowest arrangement that was found for it, with no symmetry number or entropy of conformers, so values are for one bond. Changes of conformer and of hydrogen bonds, the moves of protons away from an intermediate's centre or within the reactants' and products' complexes, and a metal's uptake of water are all taken to be fast.", "barriers_and_rates": "The barrier is the largest rise in free energy along the path, from the separate reactants, their complex, or any intermediate that is reached before that rise's top. B3LYP-D4, with estimated thermal terms, judges which minima off the path are so reached. But where such a minimum seemed deep enough to raise the barrier, and its way in lay within about 30 kJ/mol of that top, ωB97M-V at 25 °C settles it for all methods. Every method's barrier is along the path that is lowest by ωB97M-V, which needn't be its own lowest. Rates are Eyring's, with no tunnelling or recrossing. The continuum is that of pure water at 25 °C at every temperature, which is a rough stand-in for a hot or concentrated bath, and its own entropy is counted in the energy. Bringing molecules together costs a gas's entropy here, so a barrier from the separate reactants probably grows too fast with temperature, by roughly 15 kJ/mol in 100 K, and these rates give no reliable activation energy."}, "known_errors": "These calculations missed their check against measurements, in every method. On 31 measured rates of molecules in water, ωB97M-V's barriers are 13 kJ/mol (17%) off on average, which is over a hundredfold in rate. It orders 49 of 53 clearly different pairs of molecules' rates rightly, but its differences are about as far off as the measured ones are large. Against 19 etch rates of Si, Ge and their compounds, each taken as one site's barrier, it's 27 kJ/mol (30%) off, and orders only 16 of 21 clear pairs rightly, so it doesn't predict selectivities. Its 22 activation energies are 30 kJ/mol (51%) too low on average. No molecule tested an oxidation, fluoride's attack on Si, or any bond of Si or Ge but Si–O, and nothing tested HfO₂, ZrO₂, a low-k film or any III–V compound but AlN. For bonds of Ge, ωB97M-V rightly makes SiGe slower than Si in TMAH, but with a barrier 40 kJ/mol (46%) too high. That of Ge in H₂O₂ is 57 (83%) too high, which wrongly makes it slower than Si there, though it really etches far faster. In our oxidations by peroxides, ωB97M-V is on average 14 kJ/mol (about 12% of the barrier) above CCSD(T) at 100 highest saddles whose O–O is over 1.7 Å, by up to 49, but on average level with it at 292 shorter ones. So a barrier with a long O–O is probably too high, and its choice between two mechanisms with unlike O–O lengths is unreliable. The products' complex is the lowest oxidised form that was found, which may lie further steps beyond the last saddle. In our own tests, three new searches in place of the one, with an earlier and less thorough way of following them up, moved 102 barriers by 4 kJ/mol (6%) on average, 13 of them by over 10, and by at most 26. Converging and vibrating the structures again in a triple-zeta basis on every atom moved 21 smaller cases' barriers by 1.2 kJ/mol (1.4%) on average, and by at most 4. The forces leave out the grid's response. Adding it, on a finer grid, moved 34 structures' free energies by 0.3 kJ/mol on average (0.4% of a typical barrier), and by at most 3.", "separate_reactants": {"about": "The zero of every level is the cluster alone at 1 mol/L, and the etchant together with its waters at 1 mol/L, each in the continuum. That leaves out the coming together of NH₃ and H₂O₂ from a dilute bath, whose free energy is +3 kJ/mol by ωB97M-V at 1 mol/L, from three waters round each.", "cluster": {"centre": "Ge2", "centre's_charge": 0.33, "centre's_neighbours": [{"atoms": "Ge2–Si5", "group": "SiH₃, which leaves", "length_ang": 2.404, "bond_order": 0.96, "charge": 0.42}, {"atoms": "Ge2–O1", "group": "OH", "length_ang": 1.852, "bond_order": 0.73, "charge": -0.89, "hydrogen_bonds_accepted": 0, "angle_from_the_leaving_atom": 107}, {"atoms": "Ge2–Si3", "group": "SiH₃", "length_ang": 2.396, "bond_order": 0.97, "charge": 0.44, "angle_from_the_leaving_atom": 113}, {"atoms": "Ge2–Si4", "group": "SiH₃", "length_ang": 2.404, "bond_order": 0.96, "charge": 0.42, "angle_from_the_leaving_atom": 113}], "highest_filled_eV": -9.252, "lowest_empty_eV": 0.746}, "etchant_with_its_waters": {"molecules": "H₂O₂ + NH₃ + 3 H₂O", "highest_filled_eV": -10.094}}, "mechanism": "oxidation in several steps", "lowest_path_found": [{"point": "the reactants' complex", "molecules": "GeSi₃H₁₀O + H₂O₂ + NH₃ + 3 H₂O", "free_energy_at_25_C_kJ_per_mol": {"ωB97M-V": 17.5, "PBE0-D3(BJ)": 14.3, "r²SCAN-D4": 16.2, "LC-ωPBE-D3(BJ)": 15.0, "ωB97M-V in C-PCM": 24.5}, "energy_without_thermal_terms_by_ωB97M-V_kJ_per_mol": -39.5, "centre": "Ge2", "centre's_charge": 0.29, "centre's_neighbours": [{"atoms": "Ge2–Si5", "group": "SiH₃, which leaves", "length_ang": 2.404, "bond_order": 0.96, "charge": 0.43}, {"atoms": "Ge2–O1", "group": "OH", "length_ang": 1.858, "bond_order": 0.71, "charge": -0.8, "hydrogen_bonds_accepted": 2, "angle_from_the_leaving_atom": 105}, {"atoms": "Ge2–Si3", "group": "SiH₃", "length_ang": 2.399, "bond_order": 0.97, "charge": 0.44, "angle_from_the_leaving_atom": 112}, {"atoms": "Ge2–Si4", "group": "SiH₃", "length_ang": 2.402, "bond_order": 0.96, "charge": 0.43, "angle_from_the_leaving_atom": 112}]}, {"point": "saddle 1", "what": "Between the two ends of its descents, Si5–O6 forms and H25 moves from O6 to N8.", "unstable_mode_per_cm": "315i", "that_mode_mostly_changes": ["O6–H25", "N8–H25"], "free_energy_at_25_C_kJ_per_mol": {"ωB97M-V": 49.3, "PBE0-D3(BJ)": 44.2, "r²SCAN-D4": 37.7, "LC-ωPBE-D3(BJ)": 49.8, "ωB97M-V in C-PCM": 50.3}, "energy_without_thermal_terms_by_ωB97M-V_kJ_per_mol": -15.8, "centre": "Ge2", "centre's_charge": 0.31, "centre's_neighbours": [{"atoms": "Ge2–Si5", "group": "SiH₃, which leaves", "length_ang": 2.398, "bond_order": 0.95, "charge": 0.47}, {"atoms": "Ge2–O1", "group": "OH", "length_ang": 1.855, "bond_order": 0.72, "charge": -0.85, "hydrogen_bonds_accepted": 1, "angle_from_the_leaving_atom": 111}, {"atoms": "Ge2–Si3", "group": "SiH₃", "length_ang": 2.403, "bond_order": 0.96, "charge": 0.42, "angle_from_the_leaving_atom": 111}, {"atoms": "Ge2–Si4", "group": "SiH₃", "length_ang": 2.405, "bond_order": 0.97, "charge": 0.41, "angle_from_the_leaving_atom": 113}], "other_changing_bonds": [{"atoms": "Si5–O6", "length_ang": 2.483, "bond_order": 0.12}, {"atoms": "O6–H25", "length_ang": 1.328, "bond_order": 0.33}, {"atoms": "N8–H25", "length_ang": 1.194, "bond_order": 0.54}]}, {"point": "intermediate 1", "what": "an intermediate with the bond whole", "molecules": "GeSi₃H₁₁O₃⁻ + NH₄⁺ + 3 H₂O", "free_energy_at_25_C_kJ_per_mol": {"ωB97M-V": 41.4, "PBE0-D3(BJ)": 38.2, "r²SCAN-D4": 30.8, "LC-ωPBE-D3(BJ)": 45.3, "ωB97M-V in C-PCM": 41.6}, "energy_without_thermal_terms_by_ωB97M-V_kJ_per_mol": -34.0, "centre": "Ge2", "centre's_charge": 0.26, "centre's_neighbours": [{"atoms": "Ge2–Si5", "group": "SiH₃(O), which leaves", "length_ang": 2.414, "bond_order": 0.9, "charge": 0.57}, {"atoms": "Ge2–O1", "group": "OH", "length_ang": 1.875, "bond_order": 0.69, "charge": -0.86, "hydrogen_bonds_accepted": 1, "angle_from_the_leaving_atom": 109}, {"atoms": "Ge2–Si3", "group": "SiH₃", "length_ang": 2.403, "bond_order": 0.97, "charge": 0.41, "angle_from_the_leaving_atom": 115}, {"atoms": "Ge2–Si4", "group": "SiH₃", "length_ang": 2.407, "bond_order": 0.98, "charge": 0.41, "angle_from_the_leaving_atom": 114}]}, {"point": "saddle 2", "what": "Between the two ends of its descents, Ge2–O6 forms, Ge2–Si5 breaks and O6–O7 breaks.", "unstable_mode_per_cm": "177i", "that_mode_mostly_changes": ["O6–O7", "Ge2–O6"], "free_energy_at_25_C_kJ_per_mol": {"ωB97M-V": 55.8, "PBE0-D3(BJ)": 49.6, "r²SCAN-D4": 27.4, "LC-ωPBE-D3(BJ)": 80.2, "ωB97M-V in C-PCM": 56.0}, "energy_without_thermal_terms_by_ωB97M-V_kJ_per_mol": -14.4, "centre": "Ge2", "centre's_charge": 0.17, "centre's_neighbours": [{"atoms": "Ge2–Si5", "group": "SiH₃(O), which leaves", "length_ang": 2.683, "bond_order": 0.5, "charge": 0.8}, {"atoms": "Ge2–O1", "group": "OH", "length_ang": 1.917, "bond_order": 0.65, "charge": -0.81, "hydrogen_bonds_accepted": 2, "angle_from_the_leaving_atom": 113}, {"atoms": "Ge2–Si3", "group": "SiH₃", "length_ang": 2.425, "bond_order": 0.97, "charge": 0.38, "angle_from_the_leaving_atom": 128}, {"atoms": "Ge2–Si4", "group": "SiH₃", "length_ang": 2.434, "bond_order": 0.96, "charge": 0.36, "angle_from_the_leaving_atom": 107}, {"atoms": "Ge2–O6", "group": "O(O)(Si)", "length_ang": 2.738, "bond_order": 0.12, "charge": -0.55, "hydrogen_bonds_accepted": 1, "angle_from_the_leaving_atom": 37}], "other_changing_bonds": [{"atoms": "O6–O7", "length_ang": 1.559, "bond_order": 0.89}]}, {"point": "the products' complex", "molecules": "GeSi₂H₈O₂ + SiH₃O⁻ + NH₄⁺ + 3 H₂O", "free_energy_at_25_C_kJ_per_mol": {"ωB97M-V": -413.7, "PBE0-D3(BJ)": -402.1, "r²SCAN-D4": -417.9, "LC-ωPBE-D3(BJ)": -409.5, "ωB97M-V in C-PCM": -412.6}, "energy_without_thermal_terms_by_ωB97M-V_kJ_per_mol": -487.7, "centre": "Ge2", "centre's_charge": 0.82, "centre's_neighbours": [{"atoms": "Ge2–Si5", "group": "SiH₃(O), which leaves", "length_ang": 4.713, "bond_order": 0, "charge": 1.01}, {"atoms": "Ge2–O1", "group": "OH", "length_ang": 1.834, "bond_order": 0.73, "charge": -0.87, "hydrogen_bonds_accepted": 1}, {"atoms": "Ge2–Si3", "group": "SiH₃", "length_ang": 2.402, "bond_order": 0.95, "charge": 0.43}, {"atoms": "Ge2–Si4", "group": "SiH₃", "length_ang": 2.404, "bond_order": 0.95, "charge": 0.42}, {"atoms": "Ge2–O6", "group": "OH", "length_ang": 1.818, "bond_order": 0.76, "charge": -0.87, "hydrogen_bonds_accepted": 1}]}], "barrier": {"at_25_C_kJ_per_mol": {"ωB97M-V": 55.8, "PBE0-D3(BJ)": 49.6, "r²SCAN-D4": 37.7, "LC-ωPBE-D3(BJ)": 80.2, "ωB97M-V in C-PCM": 56.0}, "range_over_the_methods_kJ_per_mol": 42.5, "that_range_as_percent_of_ωB97M-V's_barrier": 76, "by_ωB97M-V_it_runs": "from the separate reactants to saddle 2", "its_parts_by_ωB97M-V_kJ_per_mol": {"energy_in_a_vacuum": -19.7, "the_continuum": 5.3, "zero_point_energy": 10.1, "thermal_enthalpy": -2.1, "minus_T_times_entropy": 62.1}, "the_same_rise_by_the_structures'_B3LYP-D4_kJ_per_mol": 54.4}, "rates": [{"celsius": 25, "barrier_by_ωB97M-V_kJ_per_mol": 55.8, "log10_of_the_rate_per_second_with_1_mol_per_L_of_etchant_with_its_parts_together": {"ωB97M-V": 3.0, "PBE0-D3(BJ)": 4.1, "r²SCAN-D4": 6.2, "LC-ωPBE-D3(BJ)": -1.3, "ωB97M-V in C-PCM": 3.0}}, {"celsius": 80, "barrier_by_ωB97M-V_kJ_per_mol": 67.2, "log10_of_the_rate_per_second_with_1_mol_per_L_of_etchant_with_its_parts_together": {"ωB97M-V": 2.9, "PBE0-D3(BJ)": 3.8, "r²SCAN-D4": 5.5, "LC-ωPBE-D3(BJ)": -0.7, "ωB97M-V in C-PCM": 2.9}}], "another_path": {"mechanism": "oxidation in several steps", "points": ["the reactants' complex", "saddle 1", "intermediate 1", {"point": "saddle 3", "what": "Between the two ends of its descents, Ge2–Si5 breaks.", "unstable_mode_per_cm": "36, which isn't imaginary", "that_mode_mostly_changes": ["Ge2–Si5"], "free_energy_at_25_C_kJ_per_mol": {"ωB97M-V": 47.5, "PBE0-D3(BJ)": 47.8, "r²SCAN-D4": 35.6, "LC-ωPBE-D3(BJ)": 71.9, "ωB97M-V in C-PCM": 46.5}, "energy_without_thermal_terms_by_ωB97M-V_kJ_per_mol": -26.3, "centre": "Ge2", "centre's_charge": 0.07, "centre's_neighbours": [{"atoms": "Ge2–Si5", "group": "SiH₃(O), which leaves", "length_ang": 2.875, "bond_order": 0.34, "charge": 0.86}, {"atoms": "Ge2–O1", "group": "OH", "length_ang": 1.947, "bond_order": 0.62, "charge": -0.81, "hydrogen_bonds_accepted": 2, "angle_from_the_leaving_atom": 108}, {"atoms": "Ge2–Si3", "group": "SiH₃", "length_ang": 2.437, "bond_order": 0.98, "charge": 0.35, "angle_from_the_leaving_atom": 137}, {"atoms": "Ge2–Si4", "group": "SiH₃", "length_ang": 2.44, "bond_order": 0.97, "charge": 0.34, "angle_from_the_leaving_atom": 109}]}, {"point": "intermediate 2", "what": "an intermediate with the bond broken and nothing in its place", "molecules": "GeSi₂H₇O⁻ + SiH₄O₂ + NH₄⁺ + 3 H₂O", "free_energy_at_25_C_kJ_per_mol": {"ωB97M-V": 21.4, "PBE0-D3(BJ)": 32.2, "r²SCAN-D4": 26.1, "LC-ωPBE-D3(BJ)": 49.7, "ωB97M-V in C-PCM": 20.9}, "energy_without_thermal_terms_by_ωB97M-V_kJ_per_mol": -46.0, "centre": "Ge2", "centre's_charge": -0.09, "centre's_neighbours": [{"atoms": "Ge2–Si5", "group": "SiH₃(O), which leaves", "length_ang": 4.502, "bond_order": 0, "charge": 1.01}, {"atoms": "Ge2–O1", "group": "OH", "length_ang": 2.004, "bond_order": 0.58, "charge": -0.79, "hydrogen_bonds_accepted": 2, "angle_from_the_leaving_atom": 68}, {"atoms": "Ge2–Si3", "group": "SiH₃", "length_ang": 2.467, "bond_order": 0.99, "charge": 0.32, "angle_from_the_leaving_atom": 146}, {"atoms": "Ge2–Si4", "group": "SiH₃", "length_ang": 2.456, "bond_order": 1.01, "charge": 0.32, "angle_from_the_leaving_atom": 65}]}, {"point": "saddle 4", "what": "Between the two ends of its descents, Ge2–O6 forms, O6–O7 breaks, H22 moves from N8 to O11 and H31 moves from O11 to O7.", "unstable_mode_per_cm": "355i", "that_mode_mostly_changes": ["O6–O7", "Ge2–O6"], "free_energy_at_25_C_kJ_per_mol": {"ωB97M-V": 60.2, "PBE0-D3(BJ)": 53.5, "r²SCAN-D4": 24.6, "LC-ωPBE-D3(BJ)": 91.5, "ωB97M-V in C-PCM": 58.3}, "energy_without_thermal_terms_by_ωB97M-V_kJ_per_mol": -7.3, "centre": "Ge2", "centre's_charge": 0.13, "centre's_neighbours": [{"atoms": "Ge2–Si5", "group": "SiH₃(O), which leaves", "length_ang": 2.826, "bond_order": 0.35, "charge": 0.86}, {"atoms": "Ge2–O1", "group": "OH", "length_ang": 1.931, "bond_order": 0.63, "charge": -0.81, "hydrogen_bonds_accepted": 2, "angle_from_the_leaving_atom": 113}, {"atoms": "Ge2–Si3", "group": "SiH₃", "length_ang": 2.435, "bond_order": 0.97, "charge": 0.36, "angle_from_the_leaving_atom": 107}, {"atoms": "Ge2–Si4", "group": "SiH₃", "length_ang": 2.434, "bond_order": 0.97, "charge": 0.36, "angle_from_the_leaving_atom": 130}, {"atoms": "Ge2–O6", "group": "O(O)(Si)", "length_ang": 2.685, "bond_order": 0.15, "charge": -0.57, "hydrogen_bonds_accepted": 1, "angle_from_the_leaving_atom": 36}], "other_changing_bonds": [{"atoms": "O6–O7", "length_ang": 1.61, "bond_order": 0.85}]}, "the products' complex"], "barrier_at_25_C_kJ_per_mol": {"ωB97M-V": 60.2, "PBE0-D3(BJ)": 53.5, "r²SCAN-D4": 37.7, "LC-ωPBE-D3(BJ)": 91.5, "ωB97M-V in C-PCM": 58.3}}, "net_reaction": {"about": "That bond's reaction with the neutral reagent, between separate molecules in the continuum with no explicit water, each at 1 mol/L but for water, which is pure. The path's own products may differ from these, as by taking up water. Against eight measured equilibria, ωB97M-V's net reactions are 28 kJ/mol (109%) too favourable for the four in which HF replaces a borate's OH, and 6 (47%) off on average for the rest.", "smiles": "OO + [OH][Ge]([SiH3])([SiH3])[SiH3] >> O + [OH][Ge]([SiH3])([SiH3])[O][SiH3]", "free_energy_at_25_C_kJ_per_mol": {"ωB97M-V": -440.7, "PBE0-D3(BJ)": -417.7, "r²SCAN-D4": -430.6, "LC-ωPBE-D3(BJ)": -433.0, "CCSD(T)": -446.9, "ωB97M-V in C-PCM": -440.9}, "energy_without_thermal_terms_by_ωB97M-V_kJ_per_mol": -456.0}, "starts_in_the_search": 9573, "doubts": ["Some of these results are doubtful; see the notes after them."], "series": ["Ge–SiH₃, with OH or SiH₃ on the centre, in which what changes is the number of SiH₃ groups on the centre", "Ge(OH)–SiH₃, with SiH₃ or GeH₃ on the centre, in which what changes is the number of GeH₃ groups on the centre", "M(OH) with three M′H₃ groups, one of which leaves, in which what changes is the elements M and M′", "Ge(SiH₃)₂(OH)–SiH₃ with each etchant"], "structures_ang": {"the separate cluster": ["O 1.787 0.954 -0.810", "Ge 0.280 0.121 -0.129", "Si 0.754 -2.191 -0.544", "Si 0.159 0.656 2.212", "Si -1.613 0.937 -1.366", "H 1.730 1.917 -0.717", "H 2.006 -2.586 0.151", "H -0.370 -3.017 -0.034", "H 0.911 -2.425 -2.002", "H 1.381 0.179 2.909", "H 0.044 2.127 2.390", "H -1.032 0.000 2.812", "H -1.741 2.407 -1.185", "H -2.851 0.278 -0.875", "H -1.443 0.642 -2.812"], "the reactants' complex": ["O -1.101 -0.638 -0.042", "Ge -0.110 0.069 1.361", "Si 1.522 -1.637 1.785", "Si 0.768 2.189 0.652", "Si -1.678 0.303 3.168", "O 0.172 -1.513 -2.207", "O 0.803 -0.335 -2.750", "N 3.214 -0.381 -1.645", "O -2.752 1.268 -1.015", "O -2.257 -3.022 0.693", "O -0.808 1.872 -2.810", "H -1.771 0.024 -0.363", "H 2.601 -1.070 2.634", "H 0.888 -2.773 2.502", "H 2.101 -2.127 0.511", "H 1.619 2.048 -0.554", "H -0.351 3.121 0.361", "H 1.583 2.745 1.764", "H -2.288 -1.019 3.468", "H -2.753 1.255 2.785", "H -0.988 0.810 4.382", "H 1.739 -0.339 -2.309", "H -0.290 -1.168 -1.389", "H 3.263 0.167 -0.784", "H 3.497 -1.334 -1.404", "H 3.930 -0.009 -2.274", "H -2.812 1.997 -0.379", "H -2.093 1.569 -1.693", "H -2.442 -2.916 1.638", "H -1.870 -2.155 0.421", "H -1.116 1.921 -3.728", "H -0.219 1.076 -2.779"], "saddle 1": ["O 1.128 0.754 0.005", "Ge 1.685 -1.010 0.139", "Si 4.076 -0.819 0.284", "Si 1.053 -2.126 -1.895", "Si 0.782 -2.072 2.089", "O -0.995 -0.339 2.001", "O -0.580 1.060 2.012", "N -2.275 -0.561 -0.161", "O -2.009 3.302 -1.421", "O -2.671 2.519 1.099", "O -0.655 1.042 -2.040", "H 0.539 0.881 -0.779", "H 4.458 -0.029 1.484", "H 4.693 -2.168 0.387", "H 4.620 -0.137 -0.921", "H 1.721 -3.454 -1.932", "H 1.482 -1.340 -3.081", "H -0.417 -2.333 -1.962", "H 1.751 -3.229 2.173", "H 1.013 -1.352 3.363", "H -0.528 -2.754 1.955", "H -1.767 -0.084 -0.922", "H 0.102 1.072 1.281", "H -3.206 -0.144 -0.082", "H -1.675 -0.459 0.867", "H -2.386 -1.546 -0.412", "H -2.247 3.084 -0.482", "H -1.448 4.090 -1.365", "H -1.906 2.001 1.467", "H -2.818 3.239 1.731", "H -0.404 1.000 -2.974", "H -1.117 1.912 -1.911"], "intermediate 1": ["O 1.143 0.797 -0.157", "Ge 1.671 -0.977 0.142", "Si 4.060 -0.790 0.311", "Si 1.105 -2.187 -1.860", "Si 0.580 -1.799 2.131", "O -0.813 -0.442 1.944", "O -0.359 0.943 2.022", "N -2.304 -0.544 -0.311", "O -1.978 3.329 -1.260", "O -2.555 2.364 1.228", "O -0.792 1.056 -2.097", "H 0.524 0.881 -0.918", "H 4.433 0.090 1.451", "H 4.675 -2.126 0.534", "H 4.645 -0.210 -0.929", "H 1.702 -3.548 -1.799", "H 1.621 -1.501 -3.075", "H -0.369 -2.331 -1.997", "H 1.586 -2.980 2.211", "H 0.993 -1.170 3.422", "H -0.637 -2.672 2.041", "H -1.803 -0.022 -1.061", "H 0.207 1.029 1.197", "H -3.216 -0.110 -0.145", "H -1.724 -0.522 0.586", "H -2.445 -1.515 -0.607", "H -2.176 3.044 -0.331", "H -1.368 4.077 -1.171", "H -1.766 1.873 1.573", "H -2.748 3.038 1.897", "H -0.692 0.983 -3.058", "H -1.200 1.943 -1.914"], "saddle 2": ["O -0.862 -1.349 -0.177", "Ge 0.367 -0.483 -1.365", "Si -1.117 0.411 -3.061", "Si 1.360 -2.412 -2.468", "Si 2.352 0.780 -0.076", "O 0.865 1.254 0.692", "O 1.025 2.129 1.972", "N -2.230 0.449 1.440", "O -0.263 0.204 3.530", "O 0.441 -2.074 2.098", "O -1.334 2.826 0.047", "H -1.396 -2.031 -0.613", "H -2.103 -0.595 -3.551", "H -0.332 0.881 -4.238", "H -1.905 1.578 -2.569", "H 2.249 -1.990 -3.588", "H 2.194 -3.198 -1.515", "H 0.347 -3.350 -3.035", "H 2.948 -0.557 0.207", "H 3.193 1.665 0.836", "H 2.818 1.270 -1.408", "H -1.837 -0.274 0.789", "H 1.995 2.265 1.989", "H -2.118 1.380 0.994", "H -3.217 0.264 1.640", "H -1.668 0.420 2.317", "H 0.286 0.897 3.104", "H 0.031 -0.636 3.105", "H -0.056 -1.898 1.258", "H 0.082 -2.907 2.438", "H -0.487 2.330 0.082", "H -1.629 2.752 -0.873"], "the products' complex": ["O -1.307 -1.353 -0.837", "Ge 0.501 -1.364 -1.144", "Si 1.327 -3.609 -0.926", "Si 0.719 -0.047 -3.142", "Si 1.284 3.205 -0.297", "O 1.266 -0.477 0.248", "O 0.463 2.011 0.413", "N -2.017 1.300 -0.233", "O 0.154 -1.011 2.692", "O -1.838 -2.498 1.601", "O -0.370 1.726 2.908", "H -1.543 -1.822 0.004", "H 1.048 -4.085 0.452", "H 2.790 -3.627 -1.175", "H 0.643 -4.486 -1.909", "H 2.155 0.213 -3.407", "H 0.123 -0.771 -4.293", "H 0.006 1.239 -2.938", "H 0.416 4.048 -1.177", "H 2.389 2.692 -1.165", "H 1.916 4.137 0.688", "H -1.040 1.674 0.014", "H 0.993 0.496 0.277", "H -1.901 0.294 -0.496", "H -2.642 1.377 0.575", "H -2.418 1.823 -1.016", "H 0.627 -0.914 1.827", "H -0.091 -0.079 2.902", "H -1.177 -1.945 2.096", "H -2.704 -2.233 1.946", "H -0.004 1.911 1.992", "H 0.231 2.175 3.520"], "saddle 3": ["O 0.535 1.344 -0.573", "Ge 1.332 0.147 0.740", "Si 1.222 1.597 2.695", "Si 3.677 0.498 0.167", "Si 0.581 -2.550 0.088", "O -2.085 -2.363 -0.261", "O -0.877 -1.633 0.230", "N -2.208 1.389 -0.298", "O 0.156 0.038 -2.893", "O -2.397 -0.647 -2.330", "O -2.266 -0.197 2.112", "H 0.979 2.203 -0.635", "H 1.610 3.019 2.448", "H 2.108 1.095 3.788", "H -0.153 1.653 3.281", "H 4.586 -0.069 1.209", "H 4.079 1.927 -0.012", "H 4.038 -0.187 -1.112", "H -0.042 -3.866 -0.273", "H 1.363 -2.885 1.306", "H 1.461 -2.260 -1.075", "H 0.754 -0.725 -2.873", "H -1.164 1.499 -0.393", "H -2.530 0.766 -1.060", "H -2.403 0.940 0.619", "H -2.678 2.297 -0.358", "H -2.920 -0.839 -3.122", "H -1.710 0.271 2.753", "H -1.473 -0.448 -2.641", "H -2.289 -1.805 -1.059", "H 0.356 0.542 -2.057", "H -1.642 -0.750 1.589"], "intermediate 2": ["O -0.614 -1.351 -0.707", "Ge 0.454 -1.605 -2.384", "Si -1.185 -0.414 -3.792", "Si 1.735 0.477 -2.150", "Si 3.101 -1.417 1.252", "O 1.663 -0.529 1.349", "O 0.578 -1.479 1.530", "N -1.561 1.145 -0.056", "O 0.695 2.077 1.453", "O -3.320 0.643 2.148", "O -1.019 -0.188 3.401", "H -1.315 -2.020 -0.688", "H -1.649 0.933 -3.324", "H -2.449 -1.199 -3.971", "H -0.670 -0.196 -5.182", "H 2.244 0.869 -3.503", "H 1.016 1.682 -1.630", "H 2.965 0.368 -1.305", "H 3.076 -2.288 0.059", "H 3.257 -2.225 2.482", "H 4.132 -0.362 1.158", "H -2.335 1.031 0.631", "H 0.103 -1.447 0.608", "H -1.869 1.703 -0.857", "H -0.763 1.614 0.421", "H -1.246 0.191 -0.374", "H 1.123 1.193 1.442", "H 1.291 2.646 0.944", "H -2.539 0.295 2.648", "H -3.911 -0.117 2.042", "H -0.453 -0.650 2.740", "H -0.534 0.624 3.615"], "saddle 4": ["O -0.531 -1.526 -0.208", "Ge 0.558 -0.428 -1.364", "Si 1.921 -2.153 -2.413", "Si -1.064 0.079 -3.106", "Si 2.312 1.288 0.038", "O 0.712 1.333 0.656", "O 0.633 2.212 2.003", "N -2.394 0.119 1.020", "O -0.680 0.157 3.312", "O 0.640 -1.922 2.182", "O -1.563 2.544 -0.315", "H -0.865 -2.328 -0.638", "H 1.135 -3.330 -2.890", "H 2.954 -2.685 -1.477", "H 2.651 -1.608 -3.595", "H -0.602 1.224 -3.943", "H -1.350 -1.046 -4.047", "H -2.372 0.468 -2.507", "H 3.092 0.049 0.303", "H 2.950 2.315 0.922", "H 2.620 1.803 -1.326", "H -2.306 1.042 0.549", "H 0.164 1.531 2.546", "H -1.803 -0.578 0.499", "H -2.012 0.190 1.981", "H -3.373 -0.179 1.044", "H -0.759 0.084 4.275", "H -0.159 -0.635 3.012", "H 1.582 -1.728 2.068", "H 0.245 -1.827 1.273", "H -1.661 3.344 0.222", "H -0.675 2.191 -0.077"]}, "notes_on_the_results": {"doubts": ["For saddle 3: the surface is so flat that the vibrations don't confirm it as a saddle."]}, "run_times": ["search by a learned potential (OrbMol-v2) plus a model of solvation (32 atoms): 884 s on 32 vCPUs (AMD EPYC).", "convergence of saddles, with the descents to their ends, by B3LYP-D4 in C-PCM water, in PySCF, 3 runs (32 atoms): 738 to 1,625 s each on 16 vCPUs (AMD EPYC).", "relaxation of the lowest candidates by B3LYP-D4 in C-PCM water, in PySCF, 4 runs (32 atoms): 539 to 983 s each on 16 vCPUs (AMD EPYC).", "vibrations by B3LYP-D4 in C-PCM water, in PySCF, 8 runs (32 atoms): 781 to 1,430 s each on 32 vCPUs (AMD EPYC, Intel Xeon).", "def2-TZVPD single points in PySCF, in four functionals in SMD water, and in ωB97M-V also in C-PCM and a vacuum, 8 runs (32 atoms): 673 to 1,679 s each on 8 vCPUs (AMD EPYC, Intel Xeon).", "search by a learned potential (OrbMol-v2) plus a model of solvation, 3 runs (15 to 17 atoms): 30 to 508 s each on 16 vCPUs (AMD EPYC).", "relaxation of the lowest candidates by B3LYP-D4 in C-PCM water, in PySCF, 4 runs (3 to 17 atoms): 17 to 174 s each on 4 vCPUs (AMD EPYC).", "vibrations by B3LYP-D4 in C-PCM water, in PySCF, 3 runs (15 to 17 atoms): 131 to 218 s each on 16 vCPUs (AMD EPYC, Intel Xeon).", "search by a learned potential (OrbMol-v2) plus a model of solvation, 2 runs (3 to 4 atoms): 10 to 60 s each on 4 vCPUs (AMD EPYC).", "vibrations by B3LYP-D4 in C-PCM water, in PySCF, 2 runs (3 to 4 atoms): 7 to 13 s each on 4 vCPUs (AMD EPYC).", "relaxation of the lowest candidates by B3LYP-D4 in C-PCM water, in PySCF (16 atoms): 183 s on 8 vCPUs (AMD EPYC).", "def2-TZVPD single points in PySCF, in four functionals in SMD water, and in ωB97M-V also in C-PCM and a vacuum, 5 runs (3 to 17 atoms): 18 to 251 s each on 4 vCPUs (AMD EPYC)."]}